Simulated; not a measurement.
{"formula": "NbPd12Sn3", "space_group": "P4/mmm", "property": "optical response and colour of a metal", "method": {"name": "r²SCAN", "program": "dft", "known_error": "In our tests on 21 metals, its reflectance near 633 nm missed the measured one by 4 percentage points in the median, but by 19 to 28 in copper, TiN and AuAl₂, and in an earlier test by 38 in VN."}, "notes": ["The spectrum is that of independent particles, without local fields or spin–orbit coupling. The free electrons' damping isn't calculated, but taken as 0.1 eV. The transitions between bands are smeared by 0.1 eV, and their lifetimes, which would smooth peaks and dips, are left out.", "A reflectance is a flat surface's at normal incidence, and the colour is that of its mirror reflection in daylight. They and ε are means over polarisations. The film is free-standing and has that mean ε, and the sunlight is AM1.5G. The sphere is far smaller than the wavelength, and a value for a range is a mean over photon energy.", "The lowest plasmon is taken as the first energy at which ε₁ rises through zero with an ε₂ under 2, or under 5 if that zero is sharp."], "structure": {"cell": {"a": 3.982, "c": 15.977}, "sites": [["Nb", "1a", 0, 0, 0], ["Pd", "1c", 0.5, 0.5, 0], ["Pd", "1d", 0.5, 0.5, 0.5], ["Pd", "2h", 0.5, 0.5, 0.2456], ["Pd", "4i", 0, 0.5, 0.1186], ["Pd", "4i", 0, 0.5, 0.3738], ["Sn", "1b", 0, 0, 0.5], ["Sn", "2g", 0, 0, 0.2519]], "relaxed_in": "r²SCAN", "starting_structure": "a calculated one from the Alexandria database"}, "values": {"unscreened_plasma_energy_of_free_electrons_eV": 2.19, "least_unscreened_plasma_energy_over_polarisations_eV": 1.25, "polarisation_of_plasmon_and_onset": "across c", "lowest_plasmon_eV": null, "interband_onset_eV": null, "reflectance_percent": {"450 nm": 60, "550 nm": 66, "633 nm": 65, "650 nm": 64}, "permittivity_at_633_nm": {"ε1": -4.5, "ε2": 37}, "interband_ε2": {"0.5 eV": 52, "0.75 eV": 36, "1 eV": 49, "1.25 eV": 55, "1.5 eV": 47, "2 eV": 36, "3 eV": 15, "5 eV": 6.3}, "plasmonic_quality_−ε1/ε2_at_633_nm": 0.12, "colour_CIELAB": {"L*": 85, "a*": -1, "b*": 5, "C*": 5}, "sunlight_absorbed_by_an_opaque_piece_percent": 37, "daylight_through_a_10_nm_film_percent": 14, "width_of_hyperbolic_range_eV": 0.0, "absorption_of_a_small_sphere_in_water_um2_per_um3": {"400 to 700 nm": 12, "700 to 1350 nm": 2.7}, "mean_interband_ε2_from_800_to_2500_nm": 47}, "ground_state": {"method": "r²SCAN", "program": "dft", "energy_above_hull_meV_per_atom": 1, "magnetic_order": "none"}, "notes_on_the_results": {"notes": ["The free electrons' plasma energy is 2.19 eV (2.5 across c and 1.3 along c). The plasmon is given for light polarised across c, where the crystal conducts best. That polarisation's ε₁ first rises through zero at 0.28 eV, but with an ε₂ of 63 that is too damped to count as a plasmon. That polarisation has no plasmon up to 24 eV.", "Up to 8 eV, the mean ε₂ of the transitions between bands has a local peak of 55 at 1.2 eV. For light polarised across c, the ε₂ of the transitions between bands is already over 1 at 0.3 eV, the lowest energy that is looked at, so no onset is given.", "At 633 nm, depending on the polarisation, it reflects 66% across c and 64% along c, a contrast of 2 points.", "The absorption of a small sphere of it in water has no strong, clear peak between 0.5 and 5 eV, but rises to 73 μm² per μm³ by 5 eV. The sphere's plasmon needs ε₁ near −3.5 and a small ε₂.", "From 1.60 eV to 1.73 eV, ε₁ is negative for one polarisation and positive for another. But to count as hyperbolic it has to be larger in size than ε₂ in both, and no such range is 0.05 eV wide. Within that stretch it comes nearest at 1.68 eV, where ε is −1.9 + 42i across c and 2.3 + 44i along c."]}, "run_times": {"this_property": ["r²SCAN single point with independent-particle optics (16 atoms, 256 k-points, 128-point k-mesh for the optics, 280 bands, k·p interpolation between the k-points): 5.5 min on 4 vCPUs (Intel Xeon)."]}}